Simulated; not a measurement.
{"formula": "Ca2Al2SnSi6O18(OH)2·2H2O", "space_group": "P2_1/c", "property": "electric field gradients and quadrupole couplings", "method": {"name": "r²SCAN", "program": "dft", "known_error": "In our tests on 74 crystals, 83 quadrupole couplings of various elements lay typically 10% from the measured ones, and within 25% four times in five, though small ones can be far off."}, "notes": ["The gradients are for atoms at rest. Vzz is the tensor's principal value of largest size. A coupling is the size of eQVzz/h, for the isotope's tabulated quadrupole moment Q (Stone, IAEA, INDC(NDS)-0833, 2021). A site's number counts its element's sites in the structure's order.", "Spin–orbit coupling is left out, which can move the gradients at and beside Sn. In our tests it moved some heavy elements' by next to nothing, and Bi's in Bi₂Se₃ by over half.", "Our tests had no ²H. Where water or a CH₃, NH₃ or NH₄ group turns, a measured coupling is an average, and can be far smaller.", "The remaining notes are on the crystal's structure and ground state.", "The gap in r²SCAN is typically 20 to 30% too narrow, by our tests."], "caution": "Some of these results are doubtful; see the notes after them.", "structure": {"cell": {"a": 7.468, "b": 7.732, "c": 15.802, "beta": 101.2}, "sites": [["Ca", "4e", 0.0018, 0.1867, 0.7991], ["Al", "4e", 0.3159, 0.5257, 0.2295], ["Sn", "2a", 0, 0, 0], ["H", "4e", 0.1663, 0.5268, 0.8787], ["H", "4e", 0.2113, 0.6356, 0.3591], ["H", "4e", 0.2815, 0.0135, 0.3093], ["Si", "4e", 0.2877, 0.6717, 0.0445], ["Si", "4e", 0.3088, 0.1483, 0.1663], ["Si", "4e", 0.3338, 0.216, 0.4923], ["O", "4e", 0.1415, 0.0241, 0.1241], ["O", "4e", 0.1554, 0.007, 0.3184], ["O", "4e", 0.1654, 0.6963, 0.4795], ["O", "4e", 0.162, 0.1701, 0.9459], ["O", "4e", 0.1782, 0.6068, 0.2984], ["O", "4e", 0.2288, 0.6476, 0.1369], ["O", "4e", 0.2357, 0.1875, 0.7143], ["O", "4e", 0.2701, 0.0141, 0.4931], ["O", "4e", 0.4114, 0.223, 0.0912], ["O", "4e", 0.4502, 0.0399, 0.237], ["O", "4e", 0.4964, 0.227, 0.4381]], "relaxed_in": "r²SCAN", "starting_structure": "a measured one from the Crystallography Open Database"}, "values": {"sites": {"Ca": {"Vzz_1e21_V_per_m2": -2.03, "asymmetry": 0.4, "isotope": "43Ca", "quadrupole_coupling_size_MHz": 2.0, "highest_NQR_line_MHz": 0.422}, "Al": {"Vzz_1e21_V_per_m2": -0.91, "asymmetry": 0.6, "Vzz_axis": "towards a neighbouring O", "isotope": "27Al", "quadrupole_coupling_size_MHz": 3.22, "highest_NQR_line_MHz": 0.91}, "Sn": {"Vzz_1e21_V_per_m2": -6.64, "asymmetry": 0.74}, "H1": {"Vzz_1e21_V_per_m2": 3.64, "asymmetry": 0.1, "isotope": "2H", "quadrupole_coupling_size_MHz": 0.251, "highest_NQR_line_MHz": 0.195}, "H2": {"Vzz_1e21_V_per_m2": 4.0, "asymmetry": 0.0, "isotope": "2H", "quadrupole_coupling_size_MHz": 0.276, "highest_NQR_line_MHz": 0.207}, "H3": {"Vzz_1e21_V_per_m2": 3.43, "asymmetry": 0.14, "isotope": "2H", "quadrupole_coupling_size_MHz": 0.237, "highest_NQR_line_MHz": 0.186}, "Si1": {"Vzz_1e21_V_per_m2": -2.45, "asymmetry": 0.93}, "Si2": {"Vzz_1e21_V_per_m2": 1.75, "asymmetry": 0.45}, "Si3": {"Vzz_1e21_V_per_m2": -1.7, "asymmetry": 0.55}, "O1": {"Vzz_1e21_V_per_m2": 7.62, "asymmetry": 0.8, "isotope": "17O", "quadrupole_coupling_size_MHz": 4.72, "highest_NQR_line_MHz": 1.29}, "O2": {"Vzz_1e21_V_per_m2": -12.9, "asymmetry": 0.85, "isotope": "17O", "quadrupole_coupling_size_MHz": 7.96, "highest_NQR_line_MHz": 2.16}, "O3": {"Vzz_1e21_V_per_m2": 7.69, "asymmetry": 0.64, "isotope": "17O", "quadrupole_coupling_size_MHz": 4.76, "highest_NQR_line_MHz": 1.34}, "O4": {"Vzz_1e21_V_per_m2": 7.09, "asymmetry": 0.85, "isotope": "17O", "quadrupole_coupling_size_MHz": 4.39, "highest_NQR_line_MHz": 1.19}, "O5": {"Vzz_1e21_V_per_m2": 11.6, "asymmetry": 0.16, "isotope": "17O", "quadrupole_coupling_size_MHz": 7.2, "highest_NQR_line_MHz": 2.15}, "O6": {"Vzz_1e21_V_per_m2": 6.05, "asymmetry": 0.65, "isotope": "17O", "quadrupole_coupling_size_MHz": 3.74, "highest_NQR_line_MHz": 1.05}, "O7": {"Vzz_1e21_V_per_m2": 5.65, "asymmetry": 0.65, "isotope": "17O", "quadrupole_coupling_size_MHz": 3.5, "highest_NQR_line_MHz": 0.981}, "O8": {"Vzz_1e21_V_per_m2": 8.66, "asymmetry": 0.31, "isotope": "17O", "quadrupole_coupling_size_MHz": 5.36, "highest_NQR_line_MHz": 1.58}, "O9": {"Vzz_1e21_V_per_m2": 7.81, "asymmetry": 0.42, "isotope": "17O", "quadrupole_coupling_size_MHz": 4.84, "highest_NQR_line_MHz": 1.4}, "O10": {"Vzz_1e21_V_per_m2": 6.08, "asymmetry": 0.68, "isotope": "17O", "quadrupole_coupling_size_MHz": 3.76, "highest_NQR_line_MHz": 1.05}, "O11": {"Vzz_1e21_V_per_m2": 8.42, "asymmetry": 0.31, "isotope": "17O", "quadrupole_coupling_size_MHz": 5.21, "highest_NQR_line_MHz": 1.53}}}, "ground_state": {"method": "r²SCAN", "program": "dft", "energy_above_hull_meV_per_atom": 0, "magnetic_order": "none"}, "notes_on_the_results": {"notes": ["By Löwdin's projections, Al's p orbital along the axis of Vzz holds 0.40 electrons, and the two across it 0.38 each on average. These counts move charge from anions to cations, so they compare only between sites with like neighbours, and to about 0.03 electron. In our tests an imbalance of under 0.2 electron followed the gradient poorly.", "Where the asymmetry is near 1, Vzz's sign and axis say little."]}, "run_times": {"this_property": ["r²SCAN single point with electric field gradients (78 atoms, 48 k-points): 33 s on 16 vCPUs (AMD EPYC).", "r²SCAN single point (78 atoms, 48 k-points): 72 s on 16 vCPUs (AMD EPYC).", "Together these used 28 vCPU-minutes."]}}